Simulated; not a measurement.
{"formula": "VRu", "space_group": "Pm-3m", "property": "optical response and colour of a metal", "method": {"name": "r²SCAN", "program": "dft", "known_error": "In our tests on 21 metals, its reflectance near 633 nm missed the measured one by 4 percentage points in the median, but by 19 to 28 in copper, TiN and AuAl₂, and in an earlier test by 38 in VN."}, "notes": ["The spectrum is that of independent particles, without local fields or spin–orbit coupling. The free electrons' damping isn't calculated, but taken as 0.1 eV. The transitions between bands are smeared by 0.1 eV, and their lifetimes, which would smooth peaks and dips, are left out.", "A reflectance is a flat surface's at normal incidence, and the colour is that of its mirror reflection in daylight. They and ε are means over polarisations. The film is free-standing and has that mean ε, and the sunlight is AM1.5G. The sphere is far smaller than the wavelength, and a value for a range is a mean over photon energy. The dip is the lowest clear local minimum from 390 to 750 nm, and its place is only rough.", "These are the figures of the magnetic order that is given, and can change much with that order. The plasma energy and colour can be far off if the moments are false.", "The lowest plasmon is taken as the first energy at which ε₁ rises through zero with an ε₂ under 2, or under 5 if that zero is sharp. The strongest peak of energy loss can lie far higher. Over 8 eV ε₁ often grazes zero, so the plasmon can be many eV wide, and another zero could have counted. Its energy hasn't been tested against measurement.", "The remaining notes are on the crystal's structure and ground state.", "A real form can lie above another if it is made at high pressure or temperature. DFT can also misrank two forms, as r²SCAN puts rutile above anatase, and hcp Co above bcc.", "r²SCAN can give a metal moments that are too large, or that the real one lacks, and can choose the wrong order."], "structure": {"cell": {"a": 2.997}, "sites": [["V", "1a", 0, 0, 0], ["Ru", "1b", 0.5, 0.5, 0.5]], "relaxed_in": "r²SCAN", "starting_structure": "a calculated one from the Materials Project"}, "values": {"unscreened_plasma_energy_of_free_electrons_eV": 6.75, "lowest_plasmon_eV": 10.88, "interband_onset_eV": null, "reflectance_percent": {"450 nm": 64, "550 nm": 57, "633 nm": 59, "650 nm": 58}, "permittivity_at_633_nm": {"ε1": 7.6, "ε2": 33}, "dip_in_reflectance": {"wavelength_nm": 520, "reflectance_percent": 56}, "interband_ε2": {"0.5 eV": 37, "0.75 eV": 25, "1 eV": 24, "1.25 eV": 29, "1.5 eV": 30, "2 eV": 33, "3 eV": 35, "5 eV": 12}, "colour_CIELAB": {"L*": 80, "a*": 4, "b*": -5, "C*": 6}, "sunlight_absorbed_by_an_opaque_piece_percent": 37, "daylight_through_a_10_nm_film_percent": 13, "absorption_of_a_small_sphere_in_water_um2_per_um3": {"400 to 700 nm": 7.0, "700 to 1350 nm": 4.3}, "mean_interband_ε2_from_800_to_2500_nm": 27}, "ground_state": {"method": "r²SCAN", "program": "dft", "energy_above_hull_meV_per_atom": 16, "magnetic_order": "ferromagnetic"}, "notes_on_the_results": {"notes": ["The mean ε₁ first rises through zero at 1.23 eV, but with an ε₂ of 31 that is too damped to count as a plasmon. The lowest zero that is sharp, or has little loss, is the plasmon at 10.88 eV.", "Up to 8 eV, the mean ε₂ of the transitions between bands has a local peak of 42 at 2.8 eV. It is already over 1 at 0.3 eV, the lowest energy that is looked at, so no onset is given. A clear window, in which it stays under 1 just above the plasmon, is looked for only where the plasmon lies under 5 eV.", "The absorption of a small sphere of it in water has no strong, clear peak between 0.5 and 5 eV, but rises to 37 μm² per μm³ by 5 eV. The sphere's plasmon needs ε₁ near −3.5 and a small ε₂.", "The remaining notes are on the crystal's structure and ground state.", "Another structure of this formula, one from OQMD in space group Pmma, lies 6 meV per atom below the crystal."]}, "run_times": {"this_property": ["r²SCAN single point with independent-particle optics (2 atoms, 8,788 k-points, 20 empty bands, spin-polarised): 64 s on 4 vCPUs (AMD EPYC)."]}}